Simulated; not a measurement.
{"material": "Ni(111) on Pt₂Si(112) (ThH₂ structure)", "family": "metal films on ceramics with which they would react", "design": {"metal": "Ni(111)", "substrate": "Pt2Si(112)"}, "interface": "Ni(111) on Pt₂Si(112) (ThH₂ structure)", "metal_structure": "fcc", "model": "A clean film on a clean face, at 0 K. It is strained to a common cell with at least six of its atoms to a layer, and never to a smaller one or a multiple of that, even where the two lattices match, so it usually meets the face at many different sites. The work of adhesion is the work to part them, or twice the metal's surface energy if that is less. The contact angle follows from it by the Young–Dupré equation.", "method": "r²SCAN+rVV10 with PAW at 450 eV, in the DFT code. The learned potential PET-MAD searched for the face's reconstruction and the film's placing, and DFT relaxed the lowest that it found, with the ceramic's lower half held and the film's outer layers rigid. There is no dipole correction. Each material's crystal and surface energy, and an insulator's band edges, were calculated once beforehand, and aren't among this design's timed runs.", "check_against_measurements": {"summary": "This method failed its check. On 45 pairs that would react, changes in the work of adhesion were 1.3 J/m² from those of liquid drops, mostly read at second hand, where 0.45 was allowed and predicting none gives 0.94. Under half of the large changes had the right sign. The drops' works were divided by 0.78, for temperature. A real drop lies on the products of its reaction, while this film lies on the unreacted crystal. The angle was not scored, and the height and any barrier are unchecked.", "properties": {}}, "warnings": ["The pair was screened for reactions by a potential with no spin, which can miss this metal's."], "work_of_adhesion_J_per_m2": 3.52, "work_to_part_J_per_m2": 3.52, "work_to_part_before_sides_relax_J_per_m2": 3.71, "work_to_part_by_PET_MAD_J_per_m2": 3.22, "given_back_as_sides_relax_J_per_m2": {"film": 0.14, "ceramic": 0.05}, "contact_angle_degrees": 65, "metal_surface_energy_J_per_m2": 2.47, "ceramic_surface_energy_mean_of_both_faces_J_per_m2": 1.81, "first_layer_above_highest_ceramic_atom_angstrom": 2.02, "first_layer_to_nearest_ceramic_atom": {"Ni–Si": {"least_angstrom": 2.21, "mean_angstrom": 2.84, "film_atoms": 18, "film_atoms_near_the_least": 8, "near_means_within_angstrom": 0.35}, "Ni–Pt": {"least_angstrom": 2.44, "mean_angstrom": 2.61, "film_atoms": 18, "film_atoms_near_the_least": 15, "near_means_within_angstrom": 0.35}}, "in_the_top_angstrom_of_a_cell_of_the_bare_face": "1 Si and 2 Pt", "area_angstrom2": 90.5, "film_principal_strains": [0.034, -0.0653], "angle_as_laid_between_film_shortest_in_plane_bond_and_face_shortest_repeat_degrees": 7.1, "k_mesh": [4, 2, 1], "crystals": ["Pt₂Si is indexed in I4/mmm, with a = 3.935 Å, c = 5.933 Å, as DFT relaxed it. It started from the Crystallography Open Database's entry 1539010, which PET-MAD relaxed first."], "structure_relaxed_by_PET_MAD": {"cell_angstrom": [[-5.564, 4.067, 0.0], [-5.564, -12.201, 0.0], [0.0, 0.0, 27.316]], "elements": ["Si", "Si", "Si", "Si", "Pt", "Pt", "Pt", "Pt", "Pt", "Pt", "Pt", "Pt", "Si", "Si", "Si", "Si", "Pt", "Pt", "Pt", "Pt", "Pt", "Pt", "Pt", "Pt", "Si", "Si", "Si", "Si", "Pt", "Pt", "Pt", "Pt", "Pt", "Pt", "Pt", "Pt", "Pt", "Pt", "Pt", "Pt", "Pt", "Pt", "Pt", "Pt", "Si", "Si", "Si", "Si", "Pt", "Pt", "Pt", "Pt", "Pt", "Pt", "Pt", "Pt", "Si", "Si", "Si", "Si", "Ni", "Ni", "Ni", "Ni", "Ni", "Ni", "Ni", "Ni", "Ni", "Ni", "Ni", "Ni", "Ni", "Ni", "Ni", "Ni", "Ni", "Ni", "Ni", "Ni", "Ni", "Ni", "Ni", "Ni", "Ni", "Ni", "Ni", "Ni", "Ni", "Ni", "Ni", "Ni", "Ni", "Ni", "Ni", "Ni", "Ni", "Ni", "Ni", "Ni", "Ni", "Ni", "Ni", "Ni", "Ni", "Ni", "Ni", "Ni", "Ni", "Ni", "Ni", "Ni", "Ni", "Ni", "Ni", "Ni", "Ni", "Ni", "Ni", "Ni", "Ni", "Ni", "Ni", "Ni", "Ni", "Ni", "Ni", "Ni", "Ni", "Ni", "Ni", "Ni"], "positions_angstrom": [[-8.349, -5.712, 5.5], [-2.785, -5.712, 5.5], [-8.349, -9.779, 5.5], [-2.785, -1.645, 5.5], [-9.694, -7.745, 5.642], [-4.129, -7.745, 5.642], [-4.129, 0.389, 5.642], [-4.129, -3.678, 5.642], [-7.008, -7.745, 5.645], [-7.008, -3.678, 5.645], [-1.443, 0.389, 5.645], [-7.008, 0.389, 5.645], [-5.566, -7.744, 7.542], [-5.566, -3.677, 7.542], [-5.566, -11.811, 7.542], [-5.566, 0.39, 7.542], [-6.951, -5.711, 7.583], [-6.951, -1.644, 7.583], [-6.951, -9.778, 7.583], [-1.387, -1.644, 7.583], [-9.744, -5.71, 7.583], [-4.179, -5.71, 7.583], [-4.179, 2.424, 7.583], [-4.179, -1.644, 7.583], [-8.346, -5.71, 9.574], [-2.782, -5.71, 9.574], [-8.346, -9.777, 9.574], [-2.782, -1.643, 9.574], [-9.738, -7.743, 9.574], [-4.173, -7.743, 9.574], [-4.173, 0.391, 9.574], [-4.173, -3.676, 9.574], [-6.955, -7.743, 9.574], [-6.955, -3.676, 9.574], [-1.391, 0.391, 9.574], [-6.955, 0.391, 9.574], [-6.95, -5.716, 11.612], [-6.969, -1.623, 11.579], [-6.957, -9.778, 11.593], [-1.405, -1.64, 11.589], [-9.721, -5.717, 11.6], [-4.161, -5.726, 11.6], [-4.168, 2.43, 11.579], [-4.186, -1.63, 11.597], [-5.547, -7.751, 11.632], [-5.564, -3.678, 11.608], [-5.56, -11.806, 11.598], [-5.575, 0.405, 11.625], [-9.753, -7.767, 13.581], [-4.128, -7.774, 13.595], [-4.194, 0.46, 13.592], [-4.193, -3.71, 13.573], [-6.934, -7.779, 13.598], [-6.942, -3.602, 13.559], [-1.36, 0.374, 13.579], [-6.984, 0.412, 13.583], [-8.266, -5.749, 13.726], [-2.794, -5.684, 13.803], [-8.311, -9.788, 13.752], [-2.86, -1.594, 13.662], [-6.041, 0.86, 15.847], [-7.933, 2.163, 15.779], [-8.311, -0.274, 15.791], [-8.628, -2.758, 15.783], [-9.008, -5.186, 15.75], [-9.835, 3.465, 15.822], [-10.188, 1.123, 15.887], [-10.471, -1.375, 15.56], [-10.889, -3.864, 15.818], [-11.123, -6.399, 15.617], [-5.837, 3.371, 15.726], [-12.026, 2.429, 15.422], [-12.314, -0.059, 15.944], [-12.664, -2.43, 15.774], [-12.959, -5.025, 15.766], [-7.745, 4.703, 15.901], [-14.775, -3.6, 15.966], [-9.553, 6.103, 15.678], [-5.424, 2.039, 17.8], [-7.281, 3.373, 17.823], [-7.568, 0.866, 17.822], [-7.886, -1.609, 17.78], [-8.217, -4.08, 17.837], [-9.162, 4.734, 17.813], [-9.409, 2.238, 17.846], [-9.757, -0.272, 17.786], [-10.066, -2.719, 17.77], [-10.402, -5.218, 17.776], [-10.697, -7.685, 17.808], [-11.304, 3.551, 17.772], [-11.596, 1.138, 17.832], [-11.901, -1.377, 17.831], [-12.251, -3.842, 17.813], [-12.53, -6.322, 17.809], [-14.073, -2.445, 17.848], [-14.401, -5.003, 17.822], [-4.687, 3.174, 19.815], [-6.541, 4.53, 19.815], [-6.85, 2.044, 19.815], [-7.16, -0.441, 19.815], [-7.469, -2.926, 19.815], [-8.396, 5.885, 19.815], [-8.705, 3.4, 19.815], [-9.014, 0.915, 19.815], [-9.324, -1.571, 19.815], [-9.633, -4.056, 19.815], [-9.942, -6.542, 19.815], [-10.56, 4.756, 19.815], [-10.869, 2.27, 19.815], [-11.178, -0.215, 19.815], [-11.488, -2.7, 19.815], [-11.797, -5.186, 19.815], [-13.342, -1.345, 19.815], [-13.651, -3.83, 19.815], [-6.335, 0.764, 21.816], [-8.19, 2.12, 21.816], [-8.499, -0.366, 21.816], [-8.808, -2.851, 21.816], [-9.118, -5.336, 21.816], [-10.045, 3.475, 21.816], [-10.354, 0.99, 21.816], [-10.663, -1.496, 21.816], [-10.972, -3.981, 21.816], [-11.281, -6.466, 21.816], [-6.026, 3.249, 21.816], [-12.209, 2.346, 21.816], [-12.518, -0.14, 21.816], [-12.827, -2.625, 21.816], [-13.136, -5.11, 21.816], [-7.881, 4.605, 21.816], [-14.991, -3.755, 21.816], [-9.736, 5.961, 21.816]]}, "structure_relaxed_by_DFT": {"cell_angstrom": [[-5.564, 4.067, 0.0], [-5.564, -12.201, 0.0], [0.0, 0.0, 27.316]], "elements": ["Si", "Si", "Si", "Si", "Pt", "Pt", "Pt", "Pt", "Pt", "Pt", "Pt", "Pt", "Si", "Si", "Si", "Si", "Pt", "Pt", "Pt", "Pt", "Pt", "Pt", "Pt", "Pt", "Si", "Si", "Si", "Si", "Pt", "Pt", "Pt", "Pt", "Pt", "Pt", "Pt", "Pt", "Pt", "Pt", "Pt", "Pt", "Pt", "Pt", "Pt", "Pt", "Si", "Si", "Si", "Si", "Pt", "Pt", "Pt", "Pt", "Pt", "Pt", "Pt", "Pt", "Si", "Si", "Si", "Si", "Ni", "Ni", "Ni", "Ni", "Ni", "Ni", "Ni", "Ni", "Ni", "Ni", "Ni", "Ni", "Ni", "Ni", "Ni", "Ni", "Ni", "Ni", "Ni", "Ni", "Ni", "Ni", "Ni", "Ni", "Ni", "Ni", "Ni", "Ni", "Ni", "Ni", "Ni", "Ni", "Ni", "Ni", "Ni", "Ni", "Ni", "Ni", "Ni", "Ni", "Ni", "Ni", "Ni", "Ni", "Ni", "Ni", "Ni", "Ni", "Ni", "Ni", "Ni", "Ni", "Ni", "Ni", "Ni", "Ni", "Ni", "Ni", "Ni", "Ni", "Ni", "Ni", "Ni", "Ni", "Ni", "Ni", "Ni", "Ni", "Ni", "Ni", "Ni", "Ni"], "positions_angstrom": [[-8.349, -5.712, 5.5], [-2.785, -5.712, 5.5], [-8.349, -9.779, 5.5], [-2.785, -1.645, 5.5], [-9.694, -7.745, 5.642], [-4.129, -7.745, 5.642], [-4.129, 0.389, 5.642], [-4.129, -3.678, 5.642], [-7.008, -7.745, 5.645], [-7.008, -3.678, 5.645], [-1.443, 0.389, 5.645], [-7.008, 0.389, 5.645], [-5.566, -7.744, 7.542], [-5.566, -3.677, 7.542], [-5.566, -11.811, 7.542], [-5.566, 0.39, 7.542], [-6.951, -5.711, 7.583], [-6.951, -1.644, 7.583], [-6.951, -9.778, 7.583], [-1.387, -1.644, 7.583], [-9.744, -5.71, 7.583], [-4.179, -5.71, 7.583], [-4.179, 2.424, 7.583], [-4.179, -1.644, 7.583], [-8.346, -5.71, 9.574], [-2.782, -5.71, 9.574], [-8.346, -9.777, 9.574], [-2.782, -1.643, 9.574], [-9.738, -7.743, 9.574], [-4.173, -7.743, 9.574], [-4.173, 0.391, 9.574], [-4.173, -3.676, 9.574], [-6.955, -7.743, 9.574], [-6.955, -3.676, 9.574], [-1.391, 0.391, 9.574], [-6.955, 0.391, 9.574], [-6.949, -5.721, 11.599], [-6.969, -1.63, 11.565], [-6.957, -9.779, 11.578], [-1.396, -1.654, 11.571], [-9.725, -5.721, 11.58], [-4.161, -5.735, 11.59], [-4.165, 2.418, 11.564], [-4.186, -1.637, 11.581], [-5.551, -7.758, 11.608], [-5.567, -3.685, 11.585], [-5.559, -11.814, 11.568], [-5.571, 0.394, 11.603], [-9.734, -7.782, 13.538], [-4.12, -7.803, 13.57], [-4.182, 0.45, 13.574], [-4.19, -3.714, 13.547], [-6.945, -7.791, 13.58], [-6.952, -3.605, 13.538], [-1.365, 0.363, 13.539], [-6.991, 0.389, 13.559], [-8.273, -5.765, 13.686], [-2.811, -5.7, 13.735], [-8.311, -9.806, 13.719], [-2.843, -1.606, 13.618], [-6.12, 0.884, 15.821], [-8.016, 2.184, 15.776], [-8.349, -0.266, 15.773], [-8.659, -2.758, 15.759], [-9.027, -5.211, 15.739], [-9.91, 3.487, 15.815], [-10.224, 1.12, 15.846], [-10.488, -1.37, 15.562], [-10.9, -3.876, 15.78], [-11.156, -6.418, 15.597], [-5.894, 3.366, 15.707], [-12.076, 2.425, 15.479], [-12.355, -0.076, 15.908], [-12.682, -2.45, 15.768], [-12.986, -5.027, 15.764], [-7.79, 4.706, 15.847], [-14.815, -3.615, 15.924], [-9.598, 6.106, 15.675], [-5.433, 2.039, 17.777], [-7.29, 3.381, 17.793], [-7.58, 0.879, 17.802], [-7.913, -1.602, 17.767], [-8.226, -4.082, 17.815], [-9.17, 4.732, 17.79], [-9.431, 2.241, 17.825], [-9.775, -0.254, 17.768], [-10.078, -2.72, 17.736], [-10.414, -5.221, 17.747], [-10.691, -7.694, 17.785], [-11.325, 3.56, 17.748], [-11.62, 1.146, 17.79], [-11.913, -1.374, 17.81], [-12.252, -3.845, 17.788], [-12.538, -6.342, 17.776], [-14.079, -2.449, 17.816], [-14.402, -5.008, 17.795], [-4.665, 3.184, 19.8], [-6.519, 4.54, 19.8], [-6.828, 2.054, 19.8], [-7.138, -0.431, 19.8], [-7.447, -2.916, 19.8], [-8.374, 5.896, 19.8], [-8.683, 3.41, 19.8], [-8.992, 0.925, 19.8], [-9.302, -1.561, 19.8], [-9.611, -4.046, 19.8], [-9.92, -6.531, 19.8], [-10.538, 4.766, 19.8], [-10.847, 2.28, 19.8], [-11.156, -0.205, 19.8], [-11.466, -2.69, 19.8], [-11.775, -5.176, 19.8], [-13.32, -1.335, 19.8], [-13.629, -3.82, 19.8], [-6.313, 0.774, 21.801], [-8.168, 2.13, 21.801], [-8.477, -0.356, 21.801], [-8.786, -2.841, 21.801], [-9.096, -5.326, 21.801], [-10.023, 3.486, 21.801], [-10.332, 1.0, 21.801], [-10.641, -1.485, 21.801], [-10.95, -3.971, 21.801], [-11.259, -6.456, 21.801], [-6.004, 3.26, 21.801], [-12.187, 2.356, 21.801], [-12.496, -0.13, 21.801], [-12.805, -2.615, 21.801], [-13.114, -5.1, 21.801], [-7.859, 4.615, 21.801], [-14.969, -3.745, 21.801], [-9.714, 5.971, 21.801]]}, "notes_on_the_results": {"warnings": ["By PET-MAD's energies of known phases, these two would react, by 0.05 eV an atom. This is their contact before any new phase has grown."]}, "run_times": ["search of a film's placings with PET-MAD (132 atoms): 60 s on 16 vCPUs (AMD EPYC).", "r²SCAN+rVV10 relaxation of a slab (132 atoms): 426 s on 60 vCPUs (AMD EPYC).", "r²SCAN+rVV10 relaxation of a slab, 4 runs (60 to 72 atoms): 87 to 1,049 s each on 16 vCPUs (AMD EPYC, Intel Xeon)."]}